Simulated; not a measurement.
{"formula": "Ge3O4", "space_group": "Pbam", "property": "electronic permittivity and Born charges", "method": {"name": "HSE06 perturbation theory, with the ions held, on the structure from r²SCAN", "program": "dft", "known_error": "In our tests of HSE06 on 19 crystals without moments, the electronic permittivity was typically 2% from the measured one, and at worst 35% too low."}, "notes": ["The indices and the reflectance, at normal incidence, hold well below the gap and above the vibrations, and the polarisability is by Clausius and Mossotti's relation. A single permittivity is a mean over directions, and the single index and the reflectance follow from the mean electronic permittivity. The principal indices are listed lowest first, and the birefringence is their spread.", "Tensors have x along a and y in the plane of a and b, and a Born tensor is that of the atom at its site's listed position, with a row for each direction of the field. An element's sites are numbered in the structure's order.", "The structure's stability wasn't tested in HSE06.", "The remaining notes are on the crystal's structure and ground state.", "The gap in r²SCAN is typically 20 to 30% too narrow, by our tests."], "caution": "Some of these results are doubtful; see the notes after them.", "values": {"electronic_permittivity": 4.83, "refractive_index": 2.2, "principal_refractive_indices": [2.041, 2.136, 2.4], "birefringence": 0.358, "reflectance_below_the_gap": 0.14, "electronic_polarisability_Å3_per_formula_unit": 12.1, "electronic_permittivity_tensor": [[4.56, 0, 0], [0, 4.17, 0], [0, 0, 5.76]], "born_charges_e": [{"site": "Ge1", "mean": 4.14, "tensor": [[4.0, -0.28, 0], [0.93, 4.06, 0], [0, 0, 4.37]]}, {"site": "Ge2", "mean": 2.73, "tensor": [[2.84, 0.49, 0], [0.54, 2.52, 0], [0, 0, 2.82]]}, {"site": "O1", "mean": -2.42, "tensor": [[-1.29, -0.43, 0], [-0.41, -2.91, 0], [0, 0, -3.05]]}, {"site": "O2", "mean": -2.38, "tensor": [[-3.55, 0.35, 0], [0.23, -1.64, 0], [0, 0, -1.96]]}]}, "structure": {"cell": {"a": 8.448, "b": 7.383, "c": 2.903}, "sites": [["Ge", "2a", 0, 0, 0], ["Ge", "4h", 0.1616, 0.3553, 0.5], ["O", "4g", 0.1638, 0.1777, 0], ["O", "4h", 0.1014, 0.8758, 0.5]], "relaxed_in": "r²SCAN", "starting_structure": "a guess, made by putting other elements into another crystal's structure, and relaxing or resizing it with learned potentials"}, "ground_state": {"method": "r²SCAN", "program": "dft", "energy_above_hull_meV_per_atom": 173, "magnetic_order": "none"}, "notes_on_the_results": {"notes": ["Those differ slightly, which adds to the error of any difference between the runs, and can by itself fail a check.", "The field's k-mesh was a little too coarse. So HSE06's response is corrected by two thirds of the change that r²SCAN shows from that mesh to a converged one, since HSE06's electronic permittivity changed by about that share in our tests. Uncorrected, the mean electronic permittivity is 4.76.", "The remaining notes are on the crystal's structure and ground state.", "The crystal's relaxation moved far from the starting structure.", "Another structure of this formula, one built by analogy with a form of Pb₃O₄, in space group P4_2/mbc, lies 73 meV per atom below the crystal."]}, "run_times": {"this_property": ["HSE06 single point (14 atoms, 24 k-points): 6 s on 16 vCPUs (AMD EPYC).", "HSE06 DFPT permittivity and Born charges with their ground state (14 atoms, 24 k-points): 6.4 min on 16 vCPUs (Intel Xeon).", "r²SCAN DFPT permittivity and Born charges with their ground state (14 atoms, 24 k-points): 1.7 min on 4 vCPUs (Intel Xeon).", "r²SCAN DFPT permittivity and Born charges with their ground state (14 atoms, 84 k-points, further k-points of its own for the field's response): 21 s on 16 vCPUs (AMD EPYC).", "Together these used 1.9 vCPU-hours."]}}